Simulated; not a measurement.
{"formula": "Zr5TiZn4", "space_group": "P4/mmm", "property": "surface energy and work function", "of": {"face": "(1 0 0)", "terminations": ["TiZn4, with 5 Zr at 1.67 Å beneath it as cut", "5 Zr, with TiZn4 at 1.67 Å beneath it as cut"]}, "method": {"name": "r²SCAN on a slab", "program": "dft", "known_error": "In our r²SCAN tests on four faces of Fe and Ni, work functions were 0.25 to 1.0 eV too low, and Fe's mean surface energy matched measurement; other magnets' are untested."}, "notes": ["The slab was started in the crystal's magnetic order, and no other was tried at the face.", "The surface stress is rough: in our test on one face of a metal, it went from 0.8 to 1.9 N/m with the mesh and the thickness.", "The moments are sizes, for each element's outermost atoms, however deep those lie. Each is within a sphere whose radius is about 0.4 of its atom's shortest bond, so a change in that bond at the face changes the value by that alone.", "The cut breaks 28.3 Zr–Zn (2.88 to 2.90 Å), 8.8 Zr–Zr (3.34 Å), 7.1 Zr–Ti (2.97 Å) and 1.8 Ti–Ti (3.34 Å) bonds per nm², for the two new faces together.", "The slab's two sides differ, so its energy and stress are their means, and any pair of numbers is in the order of the terminations.", "The slab is bare and stoichiometric. A learned potential (PET-OMat) chose its cut and starting positions, from which r²SCAN relaxed it, with its middle held. A reconstruction may have been missed, and no other thickness was tried."], "caution": "The crystal's structure or ground state is in some doubt; see the notes after the results.", "values": {"mean_surface_energy_J_per_m2": 1.87, "work_function_eV": [3.87, 3.75], "mean_tensile_surface_stress_averaged_over_directions_N_per_m": 2.5, "outer_atoms_move_out_from_slab_middle_A": [{"Ti": -0.05, "Zn": -0.01}, {"Zr": -0.06}], "moment_within_spheres_of_topmost_atoms_μB": [{"Ti": 1.45}, {"Ti": 1.09}], "their_moment_within_spheres_in_the_crystal_μB": [{"Ti": 1.37}, {"Ti": 1.37}]}, "structure": {"cell": {"a": 3.341, "c": 16.922}, "sites": [["Zr", "1a", 0, 0, 0], ["Zr", "2g", 0, 0, 0.1957], ["Zr", "2g", 0, 0, 0.3936], ["Ti", "1d", 0.5, 0.5, 0.5], ["Zn", "2h", 0.5, 0.5, 0.0976], ["Zn", "2h", 0.5, 0.5, 0.2948]], "relaxed_in": "r²SCAN", "starting_structure": "a calculated one from the Alexandria database", "slab": {"atoms": 80, "thickness_A": 13.4, "surface_cell": {"a": 6.68, "b": 16.92, "gamma": 90.0}}}, "ground_state": {"method": "r²SCAN", "program": "dft", "energy_above_hull_meV_per_atom": 12, "magnetic_order": "antiferromagnetic"}, "notes_on_the_results": {"notes": ["The remaining notes are on the crystal's structure and ground state.", "Only some starts reach its moments, and DFT often gives such a metal moments that the real one lacks, so this one's may not be real."]}, "run_times": {"this_property": ["The learned potential PET-OMat, first guess at the structure, which DFT may not use (20 atoms): 8 s on 4 vCPUs (AMD EPYC).", "The learned potential PET-OMat, screening and relaxations of candidate slabs, 4 runs: from 41 s (at most 96 atoms, 1 face) to 2.1 min (at most 116 atoms, 3 faces) on 16 vCPUs, summing to 5.7 min.", "r²SCAN relaxation in a fixed cell, 3 runs (spin-polarised, cell with vacuum): from 27 s (20 atoms, 64 k-points, 4 steps) to 40 min (80 atoms, 18 k-points, 7 steps) on 16 vCPUs, summing to 54 min.", "r²SCAN single point, 6 runs (spin-polarised): from 69 s (20 atoms, 576 k-points) to 27 min (80 atoms, 36 k-points, cell with vacuum) on 16 vCPUs (Intel Xeon), summing to 54 min.", "Together these used 30 vCPU-hours.", "These runs were for 3 cuts of its faces together."]}}